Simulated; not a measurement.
{"formula": "LiTlS2", "space_group": "Pna2_1", "property": "Bader charges", "method": {"name": "r²SCAN, with Bader's analysis of the density", "program": "our DFT code", "known_error": "In our tests on over 100 crystals, our DFT code's and VASP's mean charges of an element differed by 0.01 e in the median, and by about 0.3 e at most, in perchlorates, where our DFT code's match a calculation with all the electrons."}, "notes": ["A Bader charge is not an oxidation state: in a salt it's usually smaller, and in an alloy it also counts how the atoms share the space.", "Our own script averages the atoms' charges, and gives any maximum of the density on a bond between two like atoms of a non-metal or metalloid to those atoms.", "The values leave out spin–orbit coupling.", "The remaining notes are on the crystal's structure and ground state.", "The gap in r²SCAN is typically 20 to 30% too narrow, by our tests."], "structure": {"cell": {"a": 7.056, "b": 8.145, "c": 6.635}, "sites": [["Li", "4a", 0.0855, 0.1242, 0], ["Tl", "4a", 0.0834, 0.6249, 0.0015], ["S", "4a", 0.0789, 0.1177, 0.3683], ["S", "4a", 0.0865, 0.6336, 0.3862]], "relaxed_in": "r²SCAN", "starting_structure": "a calculated one from the Alexandria database"}, "values": {"mean_charges_e": {"Li": 0.89, "Tl": 0.96, "S": -0.93}, "mean_basin_volumes_Å3": {"Li": 3.7, "Tl": 24.1, "S": 33.8}}, "ground_state": {"method": "r²SCAN", "program": "our DFT code", "energy_above_hull_meV_per_atom": 0, "magnetic_order": "none"}, "run_times": {"this_property": ["Our DFT code, r²SCAN single point with Bader charges (16 atoms, 96 k-points): 54 s on 4 vCPUs (Intel Xeon)."]}}